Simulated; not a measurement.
{"formula": "C14H20ClN", "space_group": "P2_1", "property": "refractive index and optical absorption", "method": {"name": "r²SCAN+rVV10 by independent particles, moved to HSE06's gap, without excitons, local fields, phonons or spin–orbit coupling", "program": "dft", "known_error": "In our tests on three crystals of molecules or rare-gas atoms the refractive index was 6 to 9% too high, partly because their relaxed cells are denser than the measured ones."}, "notes": ["The onsets rest on HSE06's gap, which is too narrow in such crystals, and leave out excitons, which lower a real edge and so take back much of that error, or reverse it. In our two tests, that gap lay 0.3 and 0.4 eV above the measured edge of absorption.", "Coordinates of k are in the reciprocal axes of the conventional cell.", "The remaining notes are on the crystal's structure and ground state.", "In a crystal of molecules, the gap in r²SCAN+rVV10 was typically 35 to 45% narrower than by G₀W₀ in our tests."], "structure": {"cell": {"a": 8.135, "b": 6.978, "c": 11.218, "beta": 102.1}, "sites": [["C", "2a", 0.0052, 0, 0.3864], ["C", "2a", 0.053, 0.2792, 0.7967], ["C", "2a", 0.0649, 0.4832, 0.7506], ["C", "2a", 0.1274, 0.7061, 0.2316], ["C", "2a", 0.1529, 0.8721, 0.4353], ["C", "2a", 0.1731, 0.7726, 0.019], ["C", "2a", 0.2067, 0.729, 0.3649], ["C", "2a", 0.234, 0.8888, 0.5577], ["C", "2a", 0.3163, 0.8478, 0.9632], ["C", "2a", 0.334, 0.6023, 0.4187], ["C", "2a", 0.364, 0.7673, 0.6098], ["C", "2a", 0.4143, 0.758, 0.1761], ["C", "2a", 0.4141, 0.6221, 0.5399], ["C", "2a", 0.4731, 0.8467, 0.0682], ["H", "2a", 0.0033, 0.0811, 0.2009], ["H", "2a", 0.0395, 0.1489, 0.4101], ["H", "2a", 0.052, 0.8403, 0.9847], ["H", "2a", 0.0938, 0.4654, 0.5639], ["H", "2a", 0.1082, 0.2684, 0.8942], ["H", "2a", 0.125, 0.1818, 0.7505], ["H", "2a", 0.134, 0.5555, 0.2059], ["H", "2a", 0.1588, 0.6172, 0.0097], ["H", "2a", 0.1961, 0.5295, 0.7707], ["H", "2a", 0.1925, 1.0002, 0.6123], ["H", "2a", 0.2267, 0.9592, 0.1652], ["H", "2a", 0.2887, 0.9929, 0.9291], ["H", "2a", 0.3328, 0.7583, 0.887], ["H", "2a", 0.3691, 0.4872, 0.3641], ["H", "2a", 0.429, 0.7847, 0.7041], ["H", "2a", 0.4201, 0.6015, 0.176], ["H", "2a", 0.4231, 0.2673, 0.9556], ["H", "2a", 0.4775, 0.8133, 0.2645], ["H", "2a", 0.4852, 0.4934, 0.9098], ["H", "2a", 0.5164, 0.5266, 0.5792], ["N", "2a", 0.2308, 0.8098, 0.1531], ["Cl", "2a", 0.2639, 0.25, 0.146]], "relaxed_in": "r²SCAN+rVV10", "starting_structure": "a measured one from the Crystallography Open Database"}, "values": {"refractive_index_at_long_wavelengths": 1.69, "electronic_permittivity": 2.84, "refractive_index_at_589_nm": 1.71, "refractive_index_at_589_nm_by_polarisation": {"at 19° from a": 1.67, "along b": 1.71, "at 31° from c": 1.76}, "birefringence_at_long_wavelengths": 0.086, "birefringence_at_589_nm": 0.097, "abbe_number": 35, "onset_of_direct_absorption_at_1_per_μm_eV": 5.27, "onset_above_band_gap_eV": 0.13, "onset_of_direct_absorption_at_10_per_μm_eV": 5.34, "direct_absorption_at_589_nm_per_μm": 0, "efficiency_of_an_ideal_solar_cell_0.5_μm_thick_by_direct_absorption_percent": 0.0}, "ground_state": {"method": "r²SCAN+rVV10", "program": "dft", "energy_above_hull_meV_per_atom": 117, "magnetic_order": "none"}, "notes_on_the_results": {"notes": ["Every transition is moved up by 0.80 eV, which makes the least direct gap 5.20 eV, as in HSE06. The band gap in HSE06 is 5.14 eV, and without phonons nothing is absorbed between the two.", "The transition across r²SCAN+rVV10's least direct gap, at the zone-boundary point k = (0.5, 0, −0.5), is weak: its Kane energy 2|p|²/m is 0.05 eV, as a mean over polarisations. The first transition at that point whose mean Kane energy is 1 eV or more lies 0.44 eV higher.", "Some polarisation reaches 1 per μm at 5.22 eV, and at 5.30 eV all of them do, a spread of 0.08 eV. The first polarisation lies along b and the last at 4° from a, 90° apart.", "Up to 12 eV, the mean ε₂, smoothed by 0.1 eV, has peaks of 4.2 at 5.9 eV and 0.98 at 7.6 eV."]}, "run_times": {"this_property": ["HSE06 single point with band energies (72 atoms, 12 k-points, bands at 6 k-points): 35 s on 16 vCPUs (AMD EPYC).", "r²SCAN+rVV10 single point with independent-particle optics (72 atoms, 36 k-points, 18-point k-mesh for the optics, 248 bands, k·p interpolation between the k-points): 73 s on 16 vCPUs (Intel Xeon).", "r²SCAN+rVV10 single point with independent-particle optics (72 atoms, 36 k-points, 1 k-point for the optics, 104 empty bands): 50 s on 16 vCPUs (Intel Xeon).", "Together these used 42 vCPU-minutes."]}}